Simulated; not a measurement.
{"formula": "Nb2Co2AlSb", "space_group": "I-42d", "property": "lattice thermal conductivity", "of": {"temperature_K": 600}, "method": {"name": "the phonons' Boltzmann equation with three-phonon, four-phonon and isotope scattering, and wave-like tunnelling between branches, on forces from r²SCAN", "program": "The DFT code, phono3py 4.13 and FourPhonon 1.3, with our own scripts for the force constants", "known_error": "In our test of r²SCAN near 300 K on 44 crystals that are bonded in three dimensions, it lay typically 13% above single crystals' measured values and 50% above polycrystals', and one in ten was off by a factor of 2."}, "notes": ["The crystal is taken as perfectly ordered, and any mixing of its elements on one kind of site, as in a solid solution, would usually lower the conductivity, and greatly if their masses differ widely.", "The conductivity is a mean over directions, for the perfect lattice as it is at 0 K, whether or not that survives to this temperature.", "The force constants were fitted to the forces in 118 randomly displaced supercells, with Born charges found by perturbation theory with r²SCAN.", "The strongest bonds set the cubic forces' share, which says little of a loosely held atom.", "The carriers' medians are weighted by the heat that each mode carries, and that of the free path needn't be the product of the other two. These medians follow whichever modes still carry the heat, so more scattering can raise them.", "Branches are counted from the lowest at each wavevector.", "The phonons' mesh has 810 wavevectors, and a listed mode's share of the heat is that of all its equivalent wavevectors together. The modes nearest Γ also stand for the longer waves that the mesh misses, so their shares, and those of the lowest frequencies, depend on the mesh.", "Tunnelling between branches is in the conductivity, and is left out of the shares of the heat and of the medians.", "Wavevectors q are in the reciprocal axes of the conventional cell.", "The values leave out spin–orbit coupling.", "The remaining notes are on the crystal's structure and ground state.", "r²SCAN puts the magnetic metals Cr, Fe and Co too low in energy beside many of their compounds, so one that has been made can seem unstable, most of all where that element is among its competing phases.", "In an intermetallic compound, boride, carbide or silicide of a transition metal, the gap in r²SCAN can be too wide as well as too narrow."], "values": {"conductivity_W_per_m_K": 8.0, "conductivity_by_axis_W_per_m_K": {"a": 8.3, "b": 8.3, "c": 7.4}, "isotopically_pure_conductivity_W_per_m_K": 8.0, "conductivity_in_100_nm_grains_W_per_m_K": 5.6, "conductivity_by_axis_within_one_100_nm_grain_W_per_m_K": {"a": 5.9, "b": 5.9, "c": 5.1}, "frequency_below_which_heat_is_carried_in_100_nm_grains_cm-1": {"50%": 99, "90%": 190}, "percent_of_heat_by_the_lowest_three_branches_in_100_nm_grains": 61, "lattice_thermal_diffusivity_mm2_per_s": 3.3, "isochoric_heat_capacity_MJ_per_m3_K": 2.45, "heat_carriers": {"median_free_path_nm": 31, "median_speed_km_per_s": 3.3, "median_lifetime_ps": 8.1, "percent_of_heat_capacity_that_carries_half_the_heat": 1.5}, "frequency_below_which_heat_is_carried_cm-1": {"50%": 84, "90%": 176}, "percent_of_heat_by_frequency_cm-1": {"0 to 40": 15, "40 to 60": 18, "60 to 80": 13, "80 to 100": 17, "100 to 120": 9, "120 to 140": 7, "140 to 160": 7, "160 to 180": 6, "180 to 200": 4, "over 200": 5}, "percent_of_heat_by_branch": {"1": 21, "2": 26, "3": 25, "4": 2, "5": 3, "6": 2, "7 to 36": 22}, "modes_that_carry_the_most_heat": [{"branch": 3, "at": "q = (1/9, 0, 1/5)", "equivalent_wavevectors": 8, "frequency_cm-1": 53, "speed_km_per_s": 6.0, "lifetime_ps": 24, "percent_of_heat": 3.7}, {"branch": 3, "at": "q = (1/9, 0, 0)", "equivalent_wavevectors": 4, "frequency_cm-1": 41, "speed_km_per_s": 6.4, "lifetime_ps": 33, "percent_of_heat": 3.5}, {"branch": 3, "at": "q = (1/9, 1/9, 1/5)", "equivalent_wavevectors": 8, "frequency_cm-1": 64, "speed_km_per_s": 5.8, "lifetime_ps": 15, "percent_of_heat": 2.0}, {"branch": 2, "at": "q = (1/9, 0, 0)", "equivalent_wavevectors": 4, "frequency_cm-1": 21, "speed_km_per_s": 3.3, "lifetime_ps": 64, "percent_of_heat": 1.9}, {"branch": 3, "at": "q = (0, 0, 1/5)", "equivalent_wavevectors": 2, "frequency_cm-1": 37, "speed_km_per_s": 6.4, "lifetime_ps": 40, "percent_of_heat": 1.8}, {"branch": 1, "at": "q = (1/9, 0, 1/5)", "equivalent_wavevectors": 8, "frequency_cm-1": 29, "speed_km_per_s": 3.3, "lifetime_ps": 38, "percent_of_heat": 1.8}, {"branch": 2, "at": "q = (1/9, 0, 1/5)", "equivalent_wavevectors": 8, "frequency_cm-1": 33, "speed_km_per_s": 3.8, "lifetime_ps": 28, "percent_of_heat": 1.7}, {"branch": 3, "at": "q = (1/9, 1/9, 0)", "equivalent_wavevectors": 4, "frequency_cm-1": 56, "speed_km_per_s": 6.0, "lifetime_ps": 21, "percent_of_heat": 1.7}], "heat_capacity_weighted_anharmonic_linewidth_percent_of_frequency": 1.1, "cubic_forces_at_classical_thermal_displacements_percent_of_harmonic": 16, "four_phonon_percent_of_heat_carrying_phonons_scattering": 4, "tunnelling_percent_of_conductivity": 5}, "structure": {"cell": {"a": 5.827, "c": 11.654}, "sites": [["Nb", "8c", 0, 0, 0.2434], ["Co", "8d", 0.2448, 0.25, 0.125], ["Al", "4a", 0, 0, 0], ["Sb", "4b", 0, 0, 0.5]], "relaxed_in": "r²SCAN", "starting_structure": "a calculated one from the Open Quantum Materials Database"}, "ground_state": {"method": "r²SCAN", "program": "dft", "energy_above_hull_meV_per_atom": 40, "magnetic_order": "none"}, "notes_on_the_results": {"notes": ["The conductivity would be 4% higher without four-phonon scattering, and unchanged in the relaxation-time approximation.", "Our own correction for the longest sound waves, which phono3py's mesh samples poorly, gives 9% of the conductivity.", "The grains' walls are taken to scatter every phonon. The conductivity in grains includes 0.37 W/(m K) of tunnelling, which was calculated again with the walls' scattering added to the modes' widths. The values by axis within one grain include tunnelling.", "Tunnelling isn't calculated again for the mean values without four-phonon scattering and with one isotope of each element, but is held at 0.37 W/(m K).", "By the fitted force constants, the lowest optical mode at Γ is 113 cm⁻¹, moving the atoms mostly along c, with 52% of its kinetic energy on Sb and 42% on Nb; and the lowest mode of the waves that double the cell, at the zone-boundary point q = (0, 0, 1), is 85 cm⁻¹, moving the atoms mostly perpendicular to c, with 46% of its kinetic energy on Sb, 34% on Nb and 18% on Co. A mode can be low because its atoms are heavy, so these shares needn't show which atom is held most loosely.", "A separate calculation of its harmonic spectrum, by frozen waves, found no imaginary mode at its own wavevectors."]}, "run_times": {"this_property": ["Drawing of randomly displaced supercells: 2 s on 4 vCPUs (AMD EPYC).", "r²SCAN single point, 98 runs: from 10 s (48 atoms, 2×2×2 k-mesh) to 35 s (60 atoms, 16 k-points) on 16 vCPUs, summing to 34 min.", "r²SCAN single point, 24 runs (36 atoms): from 29 s (9 k-points) to 41 s (12 k-points) on 4 vCPUs (AMD EPYC), summing to 14 min.", "r²SCAN DFPT permittivity and Born charges with their ground state (12 atoms, 147 k-points, further k-points of its own for the field's response): 47 s on 16 vCPUs (AMD EPYC).", "phono3py and FourPhonon, phonon Boltzmann transport with three-phonon scattering and randomly sampled four-phonon processes, after a fit of force constants to given forces (12 atoms, 810 three-phonon q-points): 5.0 min on 16 vCPUs (AMD EPYC).", "Together these used 11 vCPU-hours."]}}